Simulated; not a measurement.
{"material": "GaAs₀.₉₃₇₅Sb₀.₀₆₂₅/Ge on Ge(110)", "family": "junctions between semiconductors of different families", "design": {"substrate": "Ge", "face": "110", "first": "GaAs0.9375Sb0.0625", "second": "Ge"}, "junction": "GaAs₀.₉₃₇₅Sb₀.₀₆₂₅/Ge on Ge(110)", "substrate": "Ge", "face": "110", "method": "VASP. Each layer is strained to the substrate's lattice and relaxed in r²SCAN+rVV10. Its band edges are HSE06's, plus the shift that spin–orbit coupling gives the valence edge in r²SCAN. A superlattice of the two, relaxed in r²SCAN, lines them up. An alloy's conduction edge is the centre of its lowest unfolded valley. Its valence edge comes from the centre of its cell's three top levels, split again by the standard three-band formula, with its parents' calculated splitting under this strain and the cell's own strength of spin–orbit coupling.", "check_against_measurements": {"summary": "Against 14 measured junctions between families, the barrier for holes missed by 0.38 eV on average and by up to 0.75. Ten have germanium or its tin alloy as one side, six of them from one laboratory, and all ten steps came out too large in size. Only two join a III–V to a II–VI, and both came out about 0.2 eV too small. The other two, with silicon and copper chloride, came out 0.6 eV too small, and silicon-rich layers were left out of these rules after that was seen. Ten were measured on (001), where the offset depends on the interface's make-up, and all were calculated on (110). Barriers for electrons missed by 0.34 on average, their changes were no better than predicting none, and the gaps weren't scored.", "properties": {"barrier for holes": {"bar": "missed, with values 0.38 eV off on average against a bar of 0.34, though its error in a change is 0.17 where predicting no change has 0.49", "least_change_taken_as_resolved": "0.65 eV"}}, "failed": {"barrier for electrons": "an error in a change of 0.34 eV, against a bar of 0.17 and 0.33 for predicting no change"}}, "limits": "The atoms are at rest and the interfaces abrupt. Each layer is taken as coherent and uniform, whether or not it could be grown so. This method's gaps are mostly too small, by up to about 0.3 eV in cubic III–V compounds, 0.5 in cubic II–VI ones and 0.9 in ZnO, so it can close a narrow gap that is really open. Real interfaces between families mix and dope each other, which is left out. Against the centre of the top levels in cells of 256 atoms, in r²SCAN without spin–orbit coupling, an alloy's valence edge was mostly within 0.04 eV, but up to 0.12 too low in alloys of very unlike anions, whose highest, partly localised level lay up to 0.18 above it. The small cell also mixes the valleys, so the conduction edge can lie 0.3 eV above the cell's lowest level, and is then uncertain by about 0.1.", "definition": "A barrier is the step in energy that a carrier meets in passing from the first layer into the second, as the mean of the superlattice's two interfaces. For electrons it is the second layer's conduction edge less the first's, and for holes the first layer's valence edge less the second's.", "barriers_eV": {"HSE06": {"electrons": 0.032, "holes": -0.481}, "HSE06 with spin–orbit coupling": {"electrons": 0.032, "holes": -0.463}}, "alignment_as_calculated": "of type II, with electrons in the first layer and holes in the second, whose edges lie 0.68 eV apart, though its smaller barrier is near enough to zero for the method's error to change the type", "first_layer": {"material": "GaAs0.9375Sb0.0625", "cell": "one special quasirandom structure of 32 atoms", "unstrained_a_by_Vegards_law_A": 5.68, "mean_strain_in_plane_percent": -0.53, "strain_along_growth_axis_percent": 0.3, "mean_tensile_stress_in_plane_GPa": -0.9, "mean_bond_lengths_A": {"Ga–As": 2.446, "Ga–Sb": 2.57}, "band_gap_eV": {"HSE06": 1.261, "HSE06 with spin–orbit coupling": 1.147}, "HSE06_valleys_above_conduction_edge_eV": {"Γ": [0.0], "L": [0.4, 0.4, 0.31, 0.31], "Δ": [0.65, 0.65, 0.61], "X": [0.7, 0.7, 0.64]}, "splitting_of_top_two_valence_bands_from_its_parents_under_this_strain_eV": 0.041, "small_cells_own_highest_level_above_the_valence_edge_eV": -0.001, "structure_before_relaxing": {"cell_A": [[7.99, 0.0, 0.0], [0.0, 11.3, 0.0], [0.0, 0.0, 8.058]], "symbols": ["Ga", "As", "Ga", "As", "Ga", "As", "Ga", "As", "Ga", "As", "Ga", "As", "Ga", "As", "Ga", "As", "Ga", "As", "Ga", "As", "Ga", "As", "Ga", "As", "Ga", "As", "Ga", "As", "Ga", "As", "Ga", "Sb"], "positions_A": [[0.0, 0.0, 1.007], [0.0, 1.412, 3.022], [1.998, 2.825, 3.022], [1.998, 4.238, 1.007], [0.0, 0.0, 5.036], [0.0, 1.412, 7.051], [1.998, 2.825, 7.051], [1.998, 4.238, 5.036], [0.0, 5.65, 1.007], [0.0, 7.062, 3.022], [1.998, 8.475, 3.022], [1.998, 9.888, 1.007], [0.0, 5.65, 5.036], [0.0, 7.062, 7.051], [1.998, 8.475, 7.051], [1.998, 9.888, 5.036], [3.995, 0.0, 1.007], [3.995, 1.412, 3.022], [5.993, 2.825, 3.022], [5.993, 4.238, 1.007], [3.995, 0.0, 5.036], [3.995, 1.412, 7.051], [5.993, 2.825, 7.051], [5.993, 4.238, 5.036], [3.995, 5.65, 1.007], [3.995, 7.062, 3.022], [5.993, 8.475, 3.022], [5.993, 9.888, 1.007], [3.995, 5.65, 5.036], [3.995, 7.062, 7.051], [5.993, 8.475, 7.051], [5.993, 9.888, 5.036]]}, "structure_after_relaxing": {"cell_A": [[7.99, 0.0, 0.0], [0.0, 11.3, 0.0], [0.0, 0.0, 8.057]], "symbols": ["Ga", "As", "Ga", "As", "Ga", "As", "Ga", "As", "Ga", "As", "Ga", "As", "Ga", "As", "Ga", "As", "Ga", "As", "Ga", "As", "Ga", "As", "Ga", "As", "Ga", "As", "Ga", "As", "Ga", "As", "Ga", "Sb"], "positions_A": [[0.003, 0.001, 1.007], [0.016, 1.435, 3.004], [1.998, 2.853, 3.004], [1.998, 4.236, 1.007], [0.088, 0.082, 5.035], [0.016, 1.435, 7.067], [1.998, 2.853, 7.067], [1.998, 4.234, 5.035], [0.014, 5.629, 1.007], [0.017, 7.033, 3.006], [1.998, 8.479, 3.017], [1.998, 9.885, 1.007], [0.0, 5.65, 5.035], [0.017, 7.033, 7.065], [1.998, 8.479, 7.054], [1.998, 9.886, 5.035], [3.992, 0.001, 1.007], [3.979, 1.435, 3.004], [5.993, 2.831, 3.022], [5.993, 4.233, 1.007], [3.908, 0.082, 5.035], [3.979, 1.435, 7.066], [5.993, 2.831, 7.049], [5.993, 4.235, 5.035], [3.981, 5.629, 1.007], [3.978, 7.033, 3.006], [5.993, 8.4, 2.935], [5.993, 9.881, 1.007], [3.995, 5.65, 5.035], [3.978, 7.033, 7.065], [5.993, 8.4, 7.136], [5.993, 9.884, 5.035]]}}, "second_layer": {"material": "Ge", "cell": "four atoms", "unstrained_a_by_Vegards_law_A": 5.65, "mean_strain_in_plane_percent": 0.0, "strain_along_growth_axis_percent": -0.0, "mean_tensile_stress_in_plane_GPa": -0.1, "mean_bond_lengths_A": {"Ge–Ge": 2.447}, "band_gap_eV": {"HSE06": 0.812, "HSE06 with spin–orbit coupling": 0.716}, "HSE06_valleys_above_conduction_edge_eV": {"L": [-0.0, -0.0, 0.0, 0.0], "Γ": [0.09], "Δ": [0.24, 0.24, 0.24], "X": [0.44, 0.44, 0.44]}, "r2SCAN_splitting_of_top_two_valence_bands_eV": 0.0, "structure_before_relaxing": {"cell_A": [[3.995, 0.0, 0.0], [0.0, 5.65, 0.0], [0.0, 0.0, 3.995]], "symbols": ["Ge", "Ge", "Ge", "Ge"], "positions_A": [[0.0, 0.0, 0.999], [0.0, 1.412, 2.996], [1.998, 2.825, 2.996], [1.998, 4.238, 0.999]]}, "structure_after_relaxing": {"cell_A": [[3.995, 0.0, 0.0], [0.0, 5.65, 0.0], [0.0, 0.0, 3.995]], "symbols": ["Ge", "Ge", "Ge", "Ge"], "positions_A": [[0.0, 0.0, 0.999], [0.0, 1.412, 2.996], [1.998, 2.825, 2.996], [1.998, 4.238, 0.999]]}}, "superlattice_before_relaxing": {"cell_A": [[7.99, 0.0, 0.0], [0.0, 11.3, 0.0], [0.0, 0.0, 32.094]], "symbols": ["Ga", "As", "Ga", "As", "Ga", "As", "Ga", "As", "Ga", "As", "Ga", "As", "Ga", "As", "Ga", "As", "Ga", "As", "Ga", "As", "Ga", "As", "Ga", "As", "Ga", "As", "Ga", "As", "Ga", "As", "Ga", "Sb", "Ga", "As", "Ga", "As", "Ga", "As", "Ga", "As", "Ga", "As", "Ga", "As", "Ga", "As", "Ga", "As", "Ga", "As", "Ga", "As", "Ga", "As", "Ga", "As", "Ga", "As", "Ga", "As", "Ga", "As", "Ga", "Sb", "Ge", "Ge", "Ge", "Ge", "Ge", "Ge", "Ge", "Ge", "Ge", "Ge", "Ge", "Ge", "Ge", "Ge", "Ge", "Ge", "Ge", "Ge", "Ge", "Ge", "Ge", "Ge", "Ge", "Ge", "Ge", "Ge", "Ge", "Ge", "Ge", "Ge", "Ge", "Ge", "Ge", "Ge", "Ge", "Ge", "Ge", "Ge", "Ge", "Ge", "Ge", "Ge", "Ge", "Ge", "Ge", "Ge", "Ge", "Ge", "Ge", "Ge", "Ge", "Ge", "Ge", "Ge", "Ge", "Ge", "Ge", "Ge", "Ge", "Ge", "Ge", "Ge", "Ge", "Ge"], "positions_A": [[0.003, 0.001, 1.007], [0.016, 1.435, 3.004], [1.998, 2.853, 3.004], [1.998, 4.236, 1.007], [0.088, 0.082, 5.035], [0.016, 1.435, 7.067], [1.998, 2.853, 7.067], [1.998, 4.234, 5.035], [0.014, 5.629, 1.007], [0.017, 7.033, 3.006], [1.998, 8.479, 3.017], [1.998, 9.885, 1.007], [0.0, 5.65, 5.035], [0.017, 7.033, 7.065], [1.998, 8.479, 7.054], [1.998, 9.886, 5.035], [3.992, 0.001, 1.007], [3.979, 1.435, 3.004], [5.993, 2.831, 3.022], [5.993, 4.233, 1.007], [3.908, 0.082, 5.035], [3.979, 1.435, 7.066], [5.993, 2.831, 7.049], [5.993, 4.235, 5.035], [3.981, 5.629, 1.007], [3.978, 7.033, 3.006], [5.993, 8.4, 2.935], [5.993, 9.881, 1.007], [3.995, 5.65, 5.035], [3.978, 7.033, 7.065], [5.993, 8.4, 7.136], [5.993, 9.884, 5.035], [0.003, 0.001, 9.064], [0.016, 1.435, 11.061], [1.998, 2.853, 11.061], [1.998, 4.236, 9.064], [0.088, 0.082, 13.092], [0.016, 1.435, 15.123], [1.998, 2.853, 15.123], [1.998, 4.234, 13.092], [0.014, 5.629, 9.064], [0.017, 7.033, 11.063], [1.998, 8.479, 11.074], [1.998, 9.885, 9.064], [0.0, 5.65, 13.092], [0.017, 7.033, 15.122], [1.998, 8.479, 15.111], [1.998, 9.886, 13.092], [3.992, 0.001, 9.064], [3.979, 1.435, 11.061], [5.993, 2.831, 11.078], [5.993, 4.233, 9.064], [3.908, 0.082, 13.092], [3.979, 1.435, 15.123], [5.993, 2.831, 15.106], [5.993, 4.235, 13.092], [3.981, 5.629, 9.064], [3.978, 7.033, 11.063], [5.993, 8.4, 10.992], [5.993, 9.881, 9.064], [3.995, 5.65, 13.092], [3.978, 7.033, 15.122], [5.993, 8.4, 15.193], [5.993, 9.884, 13.092], [7.99, 0.0, 17.112], [7.99, 1.412, 19.11], [1.998, 2.825, 19.11], [1.998, 4.238, 17.112], [7.99, 0.0, 21.107], [7.99, 1.412, 23.105], [1.998, 2.825, 23.105], [1.998, 4.238, 21.107], [7.99, 0.0, 25.103], [7.99, 1.412, 27.1], [1.998, 2.825, 27.1], [1.998, 4.238, 25.103], [7.99, 0.0, 29.098], [7.99, 1.412, 31.095], [1.998, 2.825, 31.095], [1.998, 4.238, 29.098], [7.99, 5.65, 17.112], [7.99, 7.062, 19.11], [1.998, 8.475, 19.11], [1.998, 9.888, 17.112], [7.99, 5.65, 21.107], [7.99, 7.062, 23.105], [1.998, 8.475, 23.105], [1.998, 9.888, 21.107], [7.99, 5.65, 25.103], [7.99, 7.062, 27.1], [1.998, 8.475, 27.1], [1.998, 9.888, 25.103], [7.99, 5.65, 29.098], [7.99, 7.062, 31.095], [1.998, 8.475, 31.095], [1.998, 9.888, 29.098], [3.995, 0.0, 17.112], [3.995, 1.412, 19.11], [5.993, 2.825, 19.11], [5.993, 4.238, 17.112], [3.995, 0.0, 21.107], [3.995, 1.412, 23.105], [5.993, 2.825, 23.105], [5.993, 4.238, 21.107], [3.995, 0.0, 25.103], [3.995, 1.412, 27.1], [5.993, 2.825, 27.1], [5.993, 4.238, 25.103], [3.995, 0.0, 29.098], [3.995, 1.412, 31.095], [5.993, 2.825, 31.095], [5.993, 4.238, 29.098], [3.995, 5.65, 17.112], [3.995, 7.062, 19.11], [5.993, 8.475, 19.11], [5.993, 9.888, 17.112], [3.995, 5.65, 21.107], [3.995, 7.062, 23.105], [5.993, 8.475, 23.105], [5.993, 9.888, 21.107], [3.995, 5.65, 25.103], [3.995, 7.062, 27.1], [5.993, 8.475, 27.1], [5.993, 9.888, 25.103], [3.995, 5.65, 29.098], [3.995, 7.062, 31.095], [5.993, 8.475, 31.095], [5.993, 9.888, 29.098]]}, "superlattice_after_relaxing": {"cell_A": [[7.99, 0.0, 0.0], [0.0, 11.3, 0.0], [0.0, 0.0, 32.094]], "symbols": ["Ga", "As", "Ga", "As", "Ga", "As", "Ga", "As", "Ga", "As", "Ga", "As", "Ga", "As", "Ga", "As", "Ga", "As", "Ga", "As", "Ga", "As", "Ga", "As", "Ga", "As", "Ga", "As", "Ga", "As", "Ga", "Sb", "Ga", "As", "Ga", "As", "Ga", "As", "Ga", "As", "Ga", "As", "Ga", "As", "Ga", "As", "Ga", "As", "Ga", "As", "Ga", "As", "Ga", "As", "Ga", "As", "Ga", "As", "Ga", "As", "Ga", "As", "Ga", "Sb", "Ge", "Ge", "Ge", "Ge", "Ge", "Ge", "Ge", "Ge", "Ge", "Ge", "Ge", "Ge", "Ge", "Ge", "Ge", "Ge", "Ge", "Ge", "Ge", "Ge", "Ge", "Ge", "Ge", "Ge", "Ge", "Ge", "Ge", "Ge", "Ge", "Ge", "Ge", "Ge", "Ge", "Ge", "Ge", "Ge", "Ge", "Ge", "Ge", "Ge", "Ge", "Ge", "Ge", "Ge", "Ge", "Ge", "Ge", "Ge", "Ge", "Ge", "Ge", "Ge", "Ge", "Ge", "Ge", "Ge", "Ge", "Ge", "Ge", "Ge", "Ge", "Ge", "Ge", "Ge"], "positions_A": [[0.001, -0.022, 0.998], [0.02, 1.365, 3.024], [1.998, 2.786, 2.997], [1.998, 4.2, 0.999], [0.088, 0.011, 5.045], [0.014, 1.365, 7.07], [1.998, 2.78, 7.054], [1.998, 4.167, 5.029], [0.005, 5.62, 0.972], [0.019, 6.95, 3.02], [1.998, 8.394, 3.026], [1.998, 9.845, 1.043], [-0.0, 5.58, 5.048], [0.016, 6.967, 7.069], [1.998, 8.411, 7.048], [1.998, 9.817, 5.033], [3.994, -0.022, 0.998], [3.976, 1.365, 3.024], [5.993, 2.751, 3.033], [5.993, 4.195, 1.039], [3.907, 0.011, 5.045], [3.981, 1.365, 7.07], [5.993, 2.761, 7.045], [5.993, 4.167, 5.036], [3.99, 5.62, 0.972], [3.976, 6.95, 3.02], [5.993, 8.309, 2.909], [5.993, 9.839, 1.004], [3.995, 5.58, 5.047], [3.979, 6.967, 7.069], [5.993, 8.335, 7.117], [5.993, 9.813, 5.005], [0.003, -0.068, 9.062], [0.014, 1.364, 11.058], [1.998, 2.779, 11.046], [1.998, 4.165, 9.051], [0.088, 0.001, 13.082], [0.019, 1.407, 15.087], [1.998, 2.85, 15.143], [1.998, 4.159, 13.067], [0.013, 5.56, 9.063], [0.016, 6.967, 11.06], [1.998, 8.411, 11.055], [1.998, 9.817, 9.052], [-0.0, 5.568, 13.079], [0.017, 6.993, 15.094], [1.998, 8.459, 15.123], [1.998, 9.808, 13.067], [3.992, -0.068, 9.062], [3.981, 1.364, 11.058], [5.993, 2.76, 11.059], [5.993, 4.165, 9.052], [3.907, 0.001, 13.082], [3.976, 1.407, 15.087], [5.993, 2.815, 15.116], [5.993, 4.157, 13.064], [3.982, 5.56, 9.063], [3.979, 6.967, 11.06], [5.993, 8.334, 10.981], [5.993, 9.812, 9.05], [3.995, 5.568, 13.079], [3.979, 6.993, 15.094], [5.993, 8.369, 15.241], [5.993, 9.803, 13.095], [7.991, 0.026, 17.125], [7.987, 1.488, 19.098], [1.998, 2.894, 19.122], [1.998, 4.265, 17.109], [7.989, 0.07, 21.101], [7.991, 1.482, 23.101], [1.998, 2.896, 23.116], [1.998, 4.304, 21.117], [7.99, 0.07, 25.101], [7.991, 1.484, 27.098], [1.998, 2.897, 27.115], [1.998, 4.306, 25.114], [7.989, 0.083, 29.099], [7.987, 1.43, 31.137], [1.998, 2.832, 31.064], [1.998, 4.318, 29.113], [7.997, 5.665, 17.154], [7.988, 7.152, 19.104], [1.998, 8.563, 19.109], [1.998, 9.916, 17.072], [7.991, 5.721, 21.097], [7.991, 7.129, 23.101], [1.998, 8.544, 23.114], [1.998, 9.958, 21.116], [7.991, 5.718, 25.101], [7.991, 7.13, 27.098], [1.998, 8.545, 27.119], [1.998, 9.955, 25.115], [7.991, 5.733, 29.102], [7.986, 7.094, 31.131], [1.998, 8.499, 31.08], [1.998, 9.971, 29.116], [3.994, 0.026, 17.125], [3.998, 1.488, 19.098], [5.993, 2.906, 19.108], [5.993, 4.263, 17.076], [3.996, 0.07, 21.101], [3.994, 1.482, 23.101], [5.993, 2.895, 23.113], [5.993, 4.307, 21.112], [3.995, 0.07, 25.101], [3.994, 1.484, 27.098], [5.993, 2.897, 27.119], [5.993, 4.306, 25.115], [3.996, 0.083, 29.099], [3.999, 1.43, 31.137], [5.993, 2.845, 31.082], [5.993, 4.32, 29.119], [3.988, 5.665, 17.154], [3.998, 7.152, 19.104], [5.993, 8.57, 19.143], [5.993, 9.91, 17.11], [3.994, 5.721, 21.097], [3.995, 7.129, 23.101], [5.993, 8.541, 23.124], [5.993, 9.96, 21.139], [3.994, 5.718, 25.101], [3.995, 7.13, 27.098], [5.993, 8.542, 27.109], [5.993, 9.955, 25.115], [3.994, 5.733, 29.102], [3.999, 7.094, 31.131], [5.993, 8.506, 31.046], [5.993, 9.972, 29.094]]}, "run_times": ["r²SCAN+rVV10 relaxation of a strained layer in VASP, 2 runs (4 to 32 atoms): 65 to 1,062 s each on 16 vCPUs (AMD EPYC, Intel Xeon).", "r²SCAN and HSE06 levels of a strained layer in VASP, 2 runs (4 to 32 atoms): 246 to 1,962 s each on 16 vCPUs (AMD EPYC, Intel Xeon).", "r²SCAN levels of a strained layer, without and with spin–orbit coupling, in VASP, 2 runs (4 to 32 atoms): 62 to 619 s each on 16 vCPUs (AMD EPYC, Intel Xeon).", "r²SCAN relaxation of the superlattice in VASP (128 atoms): 1,232 s on 60 vCPUs (Intel Xeon)."]}